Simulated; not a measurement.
{"formula": "Ag3HfF8", "space_group": "Pm-3m", "property": "phonon spectrum", "method": {"name": "harmonic phonons by finite displacements in r²SCAN", "program": "Our DFT code for the forces and phonopy 4.13 for the interpolation, with our own scripts for the force constants and sums", "known_error": "In our tests of r²SCAN, 11 of 136 crystals with a measured structure had an imaginary mode, and in 7 crystals whose lowest mode was at 20i to 73i cm⁻¹, VASP's lay within 9 cm⁻¹ of it."}, "notes": ["The force constants are from frozen waves at 4 distinct wavevectors, on a superlattice that is at least 10 Å across.", "The electrons are smeared by 0.15 eV, which weakens any anomaly that comes from the Fermi surface.", "The zone's boundary is listed only where a wave doubles the cell.", "The k-points can move a metal's low modes far: in our tests a denser mesh raised one by half in one metal, and made a large imaginary one real in another.", "The spectrum is that of this magnetic state, and weak moments that the real metal lacks could hide an instability.", "The dispersion's lines are in the reciprocal axes of the conventional cell, and run from Γ up to the wave that doubles the primitive cell. A point with * is interpolated, which is least sure for the lowest branches, and can make a real mode imaginary.", "A negative frequency is an imaginary one.", "The values leave out spin–orbit coupling.", "The remaining notes are on the crystal's structure and ground state.", "Without a U, r²SCAN can turn an insulating oxide or halide with moments into a metal.", "r²SCAN can give a metal moments that are too large, or that the real one lacks, and can choose the wrong order."], "caution": "Some of these results are doubtful; see the notes after them.", "values": {"has_imaginary_modes": true, "most_imaginary_frequency_cm-1": -207, "most_imaginary_at": "X", "highest_frequency_cm-1": 509, "optical_frequencies_at_gamma_cm-1": [-159, -159, -159, -72, -72, 68, 68, 68, 108, 108, 108, 155, 160, 160, 160, 181, 181, 181, 234, 234, 234, 291, 291, 291, 348, 348, 348, 353, 353, 371, 371, 371, 509], "frequencies_at_zone_boundary_cm-1": {"X": [-207, -194, -93, -93, -45, -45, 68, 71, 71, 84, 104, 110, 110, 123, 123, 123, 123, 133, 177, 211, 211, 231, 244, 244, 304, 304, 324, 330, 330, 346, 346, 348, 352, 370, 374, 507], "M": [-205, -191, -113, -113, 44, 44, 46, 74, 81, 93, 101, 114, 114, 132, 132, 140, 158, 162, 201, 219, 236, 236, 240, 240, 302, 310, 310, 329, 329, 332, 332, 347, 356, 356, 377, 503], "R": [-179, -179, -179, -4, -4, 58, 58, 58, 98, 100, 100, 100, 112, 112, 165, 165, 165, 210, 210, 210, 252, 264, 264, 264, 304, 304, 304, 330, 330, 330, 333, 333, 352, 352, 352, 496]}, "dispersion_cm-1": {"(ζ, 0, 0)": {"ζ = 0": [-159, -159, -159, -72, -72, 0, 0, 0, 68, 68, 68, 108, 108, 108, 155, 160, 160, 160, 181, 181, 181, 234, 234, 234, 291, 291, 291, 348, 348, 348, 353, 353, 371, 371, 371, 509], "ζ = 1/4*": [-182, -149, -133, -133, -19, -19, 61, 65, 71, 71, 74, 92, 109, 111, 111, 145, 145, 152, 180, 204, 204, 227, 227, 232, 299, 299, 330, 332, 339, 339, 350, 360, 360, 368, 370, 508], "ζ = 1/2": [-207, -194, -93, -93, -45, -45, 68, 71, 71, 84, 104, 110, 110, 123, 123, 123, 123, 133, 177, 211, 211, 231, 244, 244, 304, 304, 324, 330, 330, 346, 346, 348, 352, 370, 374, 507]}, "(ζ, ζ, 0)": {"ζ = 0": [-159, -159, -159, -72, -72, 0, 0, 0, 68, 68, 68, 108, 108, 108, 155, 160, 160, 160, 181, 181, 181, 234, 234, 234, 291, 291, 291, 348, 348, 348, 353, 353, 371, 371, 371, 509], "ζ = 1/4*": [-178, -162, -142, -101, -94, 44, 46, 65, 74, 74, 75, 103, 111, 117, 118, 141, 142, 153, 200, 204, 218, 224, 229, 235, 301, 310, 324, 331, 335, 337, 346, 355, 359, 363, 374, 506], "ζ = 1/2": [-205, -191, -113, -113, 44, 44, 46, 74, 81, 93, 101, 114, 114, 132, 132, 140, 158, 162, 201, 219, 236, 236, 240, 240, 302, 310, 310, 329, 329, 332, 332, 347, 356, 356, 377, 503]}, "(ζ, ζ, ζ)": {"ζ = 0": [-159, -159, -159, -72, -72, 0, 0, 0, 68, 68, 68, 108, 108, 108, 155, 160, 160, 160, 181, 181, 181, 234, 234, 234, 291, 291, 291, 348, 348, 348, 353, 353, 371, 371, 371, 509], "ζ = 1/4*": [-158, -158, -157, -104, -30, -30, 49, 49, 76, 76, 84, 101, 112, 112, 115, 135, 150, 150, 215, 215, 218, 222, 234, 234, 316, 316, 321, 321, 338, 342, 342, 342, 358, 358, 374, 504], "ζ = 1/2": [-179, -179, -179, -4, -4, 58, 58, 58, 98, 100, 100, 100, 112, 112, 165, 165, 165, 210, 210, 210, 252, 264, 264, 264, 304, 304, 304, 330, 330, 330, 333, 333, 352, 352, 352, 496]}}, "density_of_states": {"bin_width_cm-1": 40, "percent_of_modes": [2, 11, 12, 10, 2, 13, 2, 6, 19, 5, 0, 0, 3], "percent_imaginary": 13.7}, "mean_frequency_cm-1": null, "zero_point_energy_meV_per_atom": null, "vibrational_entropy_J_per_K_mol_atoms": null, "isochoric_heat_capacity_J_per_K_mol_atoms": null}, "structure": {"cell": {"a": 5.439}, "sites": [["Ag", "3c", 0, 0.5, 0.5], ["Hf", "1a", 0, 0, 0], ["F", "8g", 0.2258, 0.2258, 0.2258]], "relaxed_in": "r²SCAN", "starting_structure": "a calculated one from the Alexandria database"}, "ground_state": {"method": "r²SCAN", "program": "our DFT code", "energy_above_hull_meV_per_atom": 63, "magnetic_order": "ferromagnetic"}, "notes_on_the_results": {"notes": ["The imaginary modes weren't calculated again with more k-points, although too few can make one where the bands are steep.", "There are imaginary modes at 4 of the 4 wavevectors that were calculated. The lowest calculated mode is 207i cm⁻¹ at X. It has 100% of its kinetic energy on F, and moves the atoms mostly along the wavevector. F moves furthest. So in r²SCAN the crystal would distort at 0 K, but that functional can invent such a mode in a magnetic metal. In our test it gave a stable ferromagnet (hcp Co) a mode of about 250i cm⁻¹ in two codes, where PBEsol has a real one at 266 cm⁻¹. But 14% of the modes in its spectrum are imaginary, against 1% in that test.", "The sums over the modes don't count as values, since they need every mode to be real. With every imaginary mode, which is 13.7% of all, taken as a real one of the same size, the sums over the zone give a mean frequency of 208 cm⁻¹, a zero-point energy of 38.8 meV per atom, and at 298 K an entropy of 31.1 and a heat capacity of 22.5 J/(K·mol of atoms). The lowest gap in the spectrum runs from 264 to 291 cm⁻¹.", "It's calculated as a metal, without LO–TO splitting, so if the real crystal has a gap, the top of each band of modes may be too low.", "The forces are those of its calculated ferromagnetic order at 0 K.", "The remaining notes are on the crystal's structure and ground state.", "The Ag ions lie on a symmetry axis and, by a rough count from the net moment, may have their d level partly filled. Uniform strains that split it led to no clearly lower state, but no run started from a Jahn–Teller distortion that alternates from ion to ion. So r²SCAN could have missed a gap that needs such a distortion, or an order of the orbitals or charges.", "The ground state's Fermi level lies about 0.1 eV below a gap of about 3.1 eV, with 1 hole between them for every 12 atoms."]}, "run_times": {"this_property": ["Our DFT code, r²SCAN single point (12 atoms, 432 k-points, spin-polarised): 23 s on 4 vCPUs (Intel Xeon).", "Our DFT code, r²SCAN single point, 13 runs (spin-polarised): from 51 s (12 atoms, 432 k-points) to 2.3 min (24 atoms, 6×6×6 k-mesh) on 16 vCPUs, summing to 21 min.", "phonopy, phonon spectrum and thermal properties from given force constants (12 atoms): 1 s on 4 vCPUs (AMD EPYC).", "phonopy, phonon density of states from given force constants (12 atoms): 1 s on 4 vCPUs (AMD EPYC).", "phonopy, phonon dispersion from given force constants (12 atoms): 1 s on 4 vCPUs (Intel Xeon).", "Together these used 5.6 vCPU-hours."]}}